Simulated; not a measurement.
{"formula": "RhPdAs", "space_group": "P4/nmm", "property": "relaxed structure and formation energy", "method": {"name": "r²SCAN", "program": "dft", "known_error": "On compounds other than oxides and halides in our tests, it missed measured formation enthalpies by 0.06 eV per atom and volumes by 1.6% on average. Its competing phases and elements may have used any of our builds. Put on one zero, their energies agreed within 0.13 meV per atom in nine of ten, but about one magnetic run in fifty ended in another state."}, "notes": ["A learned potential took the relaxation's first steps, and DFT finished it. No distortion of lower symmetry was looked for, except any that an order of spins or orbitals brings, so the crystal may be unstable against one.", "The hull is built from a list of measured and predicted phases of these elements, in the same method. Most of those were relaxed by a learned potential and then loosely by DFT, which in a few left the potential's cell as it was.", "In our tests the cohesive energies of 22 transition metals missed by 0.4 eV per atom on average, and a compound carries its elements' errors in proportion.", "The states at the Fermi level are averaged over about 0.1 eV.", "The formation energy is relative to fcc Rh, fcc Pd (ferromagnetic in r²SCAN, unlike the real metal; the moments lower that metal by about 10 meV per Pd atom) and black As (not its usual form)."], "structure": {"origin_choice": 2, "cell": {"a": 3.888, "c": 6.169}, "sites": [["Rh", "2a", 0.75, 0.25, 0], ["Pd", "2c", 0.25, 0.25, 0.3715], ["As", "2c", 0.25, 0.25, 0.7598]], "relaxed_in": "r²SCAN", "before_relaxation": {"source": "a calculated one from the Open Quantum Materials Database", "space_group": "P4/nmm", "origin_choice": 2, "cell": {"a": 3.914, "c": 6.22}, "sites": [["Rh", "2a", 0.75, 0.25, 0], ["Pd", "2c", 0.25, 0.25, 0.3689], ["As", "2c", 0.25, 0.25, 0.7576]]}}, "values": {"formation_energy_eV_per_atom": -0.492, "energy_above_hull_meV_per_atom": 0, "cohesive_energy_eV_per_atom": 4.63, "band_gap_eV": 0.0, "states_at_fermi_level_per_eV_per_atom": 0.14, "unenhanced_sommerfeld_coefficient_mJ_per_K2_per_mol_of_atoms": 0.32, "density_g_per_cm3": 10.12, "volume_Å3_per_atom": 15.54, "magnetic_order": "none", "dimensions_of_bonding": 3, "is_polar": false, "nearest_neighbours_Å": {"Pd–As": 2.39, "Rh–As": 2.44}, "neighbours": {"Rh": "4 As at 2.44 Å, 4 Rh at 2.75 Å and 4 Pd at 3.01 Å [RhAs₄ tetrahedron, angles 105 to 112°]", "Pd": "5 As (1 at 2.39 and 4 at 2.87 Å) and 4 Rh at 3.01 Å", "As": "5 Pd (1 at 2.39 and 4 at 2.87 Å) and 4 Rh at 2.44 Å"}, "shortest_distances_of_other_pairs_Å": {"Pd–Pd": 3.17}, "lowest_mixture_of_other_formulas": [{"formula": "Pd3As", "space_group": "I-4", "share_of_atoms": 0.444, "formation_energy_eV_per_atom": -0.368, "structure_is_from": "the Materials Project"}, {"formula": "Rh2As", "space_group": "Fm-3m", "share_of_atoms": 0.444, "formation_energy_eV_per_atom": -0.525, "structure_is_from": "the Materials Project"}, {"formula": "RhAs2", "space_group": "P2_1/c", "share_of_atoms": 0.111, "formation_energy_eV_per_atom": -0.568, "structure_is_from": "the Materials Project"}], "energy_above_that_mixture_meV_per_atom": -32}, "notes_on_the_results": {"notes": ["Through its 4 As, Rh shares edges with 4 Rh and 4 Pd, and corners with 4 Rh (Rh–As–Rh 105°) and 12 Pd. Through its 5 As, Pd shares edges with 4 Rh and 8 Pd, and corners with 12 Rh and 4 Pd (Pd–As–Pd 147°).", "Another structure of this formula, one from our own calculations in space group Pnma, is level with the crystal, and its volume is about 3% smaller.", "The relaxed crystal is itself among the listed phases, one from OQMD.", "No lower state came from starting with parallel spins.", "Its electrons could fill whole bands, but these overlap the next by at least 1.39 eV."]}, "run_times": {"relaxation_and_ground_state": ["The learned potential PET-MAD, first guess at the structure, which DFT may not use (6 atoms): 15 s on 4 vCPUs (Intel Xeon).", "r²SCAN single point, 5 runs (6 atoms): from 6 s to 14 s (both of those: 384 k-points, spin-polarised, light settings) on 4 vCPUs, summing to 46 s.", "r²SCAN relaxation (6 atoms, 384 k-points, 6 steps): 14 s on 4 vCPUs (Intel Xeon 6975P-C).", "r²SCAN single point with band energies (6 atoms, 490 k-points, bands at 233 k-points): 9 s on 4 vCPUs (AMD EPYC).", "Together these used 5.6 vCPU-minutes."]}}